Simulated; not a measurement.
{"formula": "La3Au3Bi4", "space_group": "I-43d", "property": "surface energy and band edges", "of": {"face": "(1 0 0)", "termination": "half a plane of La2Au2, with 2 Bi at 0.90 Å beneath it as cut"}, "method": {"name": "r²SCAN+rVV10 on a slab, with HSE06 for the band edges that are marked so", "program": "dft", "known_error": "In our tests on ten faces, ionisation energies were on average 0.4 eV off in HSE06 and 0.8 in r²SCAN, and up to 1.1 and 1.7 too low (MgO), and seven faces' affinities 0.3 and 0.4 eV off on average, and up to 0.9 and 1.2; the surface energy is untested."}, "notes": ["The band edges given are the crystal's own.", "The surface stress is rough: in our test on one face of a metal, it went from 0.8 to 1.9 N/m with the mesh and the thickness.", "The cut leaves half of one plane on each side, and a face that ends in a whole plane can have very different values.", "The cut breaks 15.0 La–Bi (3.53 to 3.62 Å), 7.5 Au–Bi (2.91 Å) and 7.5 La–Au (3.16 Å) bonds per nm², for the two new faces together.", "The slab is bare and stoichiometric. A learned potential (PET-OMat) chose its cut and starting positions, from which r²SCAN+rVV10 relaxed it, with its middle held. A reconstruction may have been missed.", "The remaining notes are on the crystal's structure and ground state.", "The ground state's band edges weren't searched for again with spin–orbit coupling, so its gap with that may be too wide. The ground state's two gaps alone don't show whether spin–orbit coupling has inverted the bands.", "Without spin–orbit coupling, the gap in r²SCAN+rVV10 of a compound of Pb, Bi or Po can be far wider than the real one, as it is in PbTe and Bi₂Te₃.", "With spin–orbit coupling a gap in r²SCAN+rVV10 is usually too narrow, unless the bands are inverted, so it needn't be nearer the real one than the gap without."], "caution": "Some of these results are doubtful; see the notes after them.", "values": {"surface_energy_J_per_m2": 1.13, "ionisation_energy_eV": 4.11, "electron_affinity_eV": 3.51, "ionisation_energy_hse06_eV": 4.1, "electron_affinity_hse06_eV": 3.33, "work_function_eV": 3.96, "gap_at_face_eV": 0.0, "tensile_surface_stress_averaged_over_directions_N_per_m": 1.0, "outer_atoms_move_out_from_slab_middle_A": {"La": -0.43, "Au": -0.62}}, "structure": {"cell": {"a": 10.334}, "sites": [["La", "12a", 0.375, 0, 0.25], ["Au", "12b", 0.875, 0, 0.25], ["Bi", "16c", 0.0874, 0.0874, 0.0874]], "relaxed_in": "r²SCAN+rVV10", "starting_structure": "a calculated one from the Materials Project", "slab": {"atoms": 60, "thickness_A": 15.5, "surface_cell": {"a": 10.33, "b": 10.33, "gamma": 90.0}}}, "ground_state": {"method": "r²SCAN+rVV10", "program": "dft", "energy_above_hull_meV_per_atom": 0, "magnetic_order": "none"}, "notes_on_the_results": {"notes": ["The face has states of its own at the Fermi level. Moments or a larger reconstruction could open a gap and lower the energy.", "HSE06 was run on a mesh that is coarse for a slab with no gap, so its band edges are less sure.", "The surface stress isn't converged with thickness: a thinner slab gives 0.6 N/m.", "The values leave out spin–orbit coupling, which takes the crystal's gap from 0.59 to 0.39 eV, and can move both band edges. If it inverts the bands, the real face may have states that cross the gap.", "Another cut of this face gives 1.14 J/m², as the mean of its two sides."]}, "run_times": {"this_property": ["The learned potential PET-OMat, first guess at the structure, which DFT may not use (20 atoms): 7 s on 4 vCPUs (AMD EPYC).", "The learned potential PET-OMat, screening and relaxations of candidate slabs, 3 runs (at most 128 atoms): from 74 s (1 face) to 2.3 min (7 faces) on 16 vCPUs, summing to 5.5 min.", "r²SCAN+rVV10 single point, 26 runs: from 17 s (40 atoms, 9 k-points, cell with vacuum) to 11 min (100 atoms, 28 k-points, cell with vacuum) on 16 vCPUs, summing to 95 min.", "r²SCAN+rVV10 single point, 3 runs (20 atoms): from 33 s (64 k-points) to 49 s (80 k-points) on 4 vCPUs (AMD EPYC), summing to 2.0 min.", "r²SCAN+rVV10 relaxation in a fixed cell, 15 runs (cell with vacuum): from 52 s (40 atoms, 9 k-points, 7 steps) to 10 min (100 atoms, 15 k-points, 5 steps) on 16 vCPUs, summing to 51 min.", "HSE06 single point with band energies (20 atoms, 3×3×3 k-mesh, bands at 3 k-points): 1.8 min on 16 vCPUs (AMD EPYC).", "r²SCAN+rVV10 single point with band energies, 2 runs (20 atoms, bands at 1 k-point): 11 s (3×3×3 k-mesh) and 32 s (32 k-points) on 4 vCPUs.", "r²SCAN+rVV10 single point with band energies (60 atoms, 49 k-points, bands at 20 k-points, cell with vacuum): 9.7 min on 16 vCPUs (Intel Xeon).", "HSE06 single point, 5 runs (cell with vacuum): from 1.8 min (40 atoms, 4 k-points) to 9.9 min (40 atoms, 9 k-points) on 16 vCPUs, summing to 24 min.", "Together these used 50 vCPU-hours.", "These runs were for 6 cuts of its faces together."]}}